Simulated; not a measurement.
{"formula": "Nb3Si", "space_group": "Pm-3n", "property": "surface energy and work function", "of": {"face": "(1 0 0)", "terminations": ["half a plane of Nb, with Nb2Si at 1.27 Å beneath it as cut", "half a plane of Nb, with Nb2Si at 1.27 Å beneath it as cut"]}, "method": {"name": "r²SCAN on a slab", "program": "dft", "known_error": "In our r²SCAN tests, work functions were 0.2 eV too low on average and up to 0.7 (37 faces of 16 crystals), and five elements' mean surface energies within 21% of measurement; compounds' are untested."}, "notes": ["The surface stress is rough: in our test on one face of a metal, it went from 0.8 to 1.9 N/m with the mesh and the thickness.", "The cut leaves half of one plane on each side, and a face that ends in a whole plane can have very different values.", "The cut breaks 34.6 Nb–Nb (2.55 to 3.12 Å) and 23.1 Nb–Si (2.85 Å) bonds per nm², for the two new faces together.", "The slab's two sides end in the same planes, but their atoms may lie differently, so its energy and stress are their means, and any pair of numbers has one for each.", "The slab is bare and stoichiometric. A learned potential (PET-OMat) chose its cut and starting positions, from which r²SCAN relaxed it, with its middle held. A reconstruction may have been missed, and no other thickness was tried.", "The remaining notes are on the crystal's structure and ground state.", "A real form can lie above another if it is made at high pressure or temperature. DFT can also misrank two forms, as r²SCAN puts rutile above anatase, and hcp Co above bcc."], "caution": "The crystal's structure or ground state is in some doubt; see the notes after the results.", "structure": {"cell": {"a": 5.098}, "sites": [["Nb", "6c", 0.25, 0, 0.5], ["Si", "2a", 0, 0, 0]], "relaxed_in": "r²SCAN", "starting_structure": "a calculated one from the Materials Project", "slab": {"atoms": 48, "thickness_A": 15.3, "surface_cell": {"a": 5.1, "b": 10.2, "gamma": 90.0}}}, "values": {"mean_surface_energy_J_per_m2": 2.27, "work_function_eV": [3.8, 3.78], "mean_tensile_surface_stress_averaged_over_directions_N_per_m": 2.7, "outer_atoms_move_out_from_slab_middle_A": [{"Nb": -0.11}, {"Nb": -0.08}]}, "ground_state": {"method": "r²SCAN", "program": "dft", "energy_above_hull_meV_per_atom": 84, "magnetic_order": "none"}, "notes_on_the_results": {"notes": ["Another cut of this face gives 2.28 J/m², as the mean of its two sides.", "Another cut of this face gives 2.3 J/m².", "The remaining notes are on the crystal's structure and ground state.", "Another structure of this formula, a measured one (COD 2106741) in space group P4_2/n, lies 74 meV per atom below the crystal."]}, "run_times": {"this_property": ["The learned potential PET-OMat, first guess at the structure, which DFT may not use (8 atoms): 10 s on 4 vCPUs (AMD EPYC).", "The learned potential PET-OMat, screening and relaxations of candidate slabs, 3 runs (at most 112 atoms): from 40 s (1 face) to 73 s (8 faces) on 16 vCPUs (AMD EPYC), summing to 2.7 min.", "r²SCAN relaxation in a fixed cell, 3 runs (cell with vacuum): from 24 s (40 atoms, 25 k-points, 7 steps) to 1.8 min (48 atoms, 24 k-points, 5 steps) on 16 vCPUs (AMD EPYC), summing to 2.7 min.", "r²SCAN relaxation in a fixed cell (24 atoms, 64 k-points, cell with vacuum, 6 steps): 2.1 min on 4 vCPUs (Intel Xeon 6975P-C).", "r²SCAN relaxation in a fixed cell, 2 runs (cell with vacuum): 4 s (24 atoms, 40 k-points, 5 steps) and 7 s (48 atoms, 32 k-points, 8 steps) on one H100 GPU.", "r²SCAN single point, 7 runs: from 24 s (8 atoms, 1,573 k-points) to 89 s (8 atoms, 1,792 k-points) on 4 vCPUs, summing to 7.5 min.", "r²SCAN single point, 5 runs: from 16 s (16 atoms, 832 k-points) to 1.9 min (48 atoms, 44 k-points, cell with vacuum) on 16 vCPUs, summing to 5.1 min.", "Together these used 3.4 vCPU-hours and 11 s of an H100.", "These runs were for 6 cuts of its faces together."]}}